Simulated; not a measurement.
{"formula": "MgCdI4", "space_group": "R-3m", "property": "refractive index and optical absorption", "method": {"name": "r²SCAN+rVV10 by independent particles, moved to HSE06's gap, without excitons, local fields, phonons or spin–orbit coupling", "program": "dft", "known_error": "In our tests on 54 crystals with direct gaps over 1.2 eV, it missed the refractive index measured below the gap by 3% on average, while Abbe numbers were about a quarter too high, and absorption near the edge was often only half the measured."}, "notes": ["Local fields would lower the index and the absorption most for light polarised perpendicular to its layers. In our tests on four layered semiconductors, that index less the one within the layers was 0.2 to 0.6 too high, so a large birefringence may be half the real one, and a small one many times too small or of the wrong sign. If p, d or f levels of I form a band edge, spin–orbit coupling mixes them, which can brighten a weak or forbidden transition, though not one that parity forbids, and can shrink the spread between polarisations.", "The onsets share the error of HSE06's gap. In our tests on 31 oxides and halides of Zn, Cd, Ga, In, Ge, Sn or Sb, HSE06's gap was nearly always narrower than the measured one, by 0.55 eV on average.", "Coordinates of k are in the reciprocal axes of the conventional cell.", "The remaining notes are on the crystal's structure and ground state.", "The gap of a halide in r²SCAN+rVV10 is typically 25 to 35% too narrow, by our tests.", "With spin–orbit coupling a gap in r²SCAN+rVV10 is usually too narrow, so it needn't be nearer the real one than the gap without."], "caution": "Some of these results are doubtful; see the notes after them.", "structure": {"cell": {"a": 4.201, "c": 41.365}, "sites": [["Mg", "3a", 0, 0, 0], ["Cd", "3b", 0, 0, 0.5], ["I", "6c", 0, 0, 0.2087], ["I", "6c", 0, 0, 0.3733]], "relaxed_in": "r²SCAN+rVV10", "starting_structure": "a calculated one, made by putting other elements into a structure from the Materials Project or the Crystallography Open Database and relaxing it with the learned potential PET-OMat"}, "values": {"refractive_index_at_long_wavelengths": 2.14, "electronic_permittivity": 4.56, "refractive_index_at_589_nm": 2.22, "refractive_index_at_589_nm_by_polarisation": {"across c": 2.23, "along c": 2.19}, "birefringence_at_long_wavelengths": 0.03, "birefringence_at_589_nm": 0.035, "abbe_number": 19, "onset_of_direct_absorption_at_1_per_μm_eV": 4.14, "onset_above_band_gap_eV": 0.8, "onset_of_direct_absorption_at_10_per_μm_eV": 4.44, "direct_absorption_at_589_nm_per_μm": 0, "efficiency_of_an_ideal_solar_cell_0.5_μm_thick_by_direct_absorption_percent": 0.1}, "ground_state": {"method": "r²SCAN+rVV10", "program": "dft", "energy_above_hull_meV_per_atom": 2, "magnetic_order": "none"}, "notes_on_the_results": {"notes": ["Every transition is moved up by 0.56 eV, which makes the least direct gap 3.62 eV, as in HSE06. The band gap in HSE06 is 3.34 eV, and without phonons nothing is absorbed between the two.", "The transition across r²SCAN+rVV10's least direct gap, at the zone-boundary point k = (0, 0.5, 1), is forbidden or nearly so: its Kane energy 2|p|²/m is under 0.01 eV. The first transition at that point whose mean Kane energy is 1 eV or more lies 1.09 eV higher.", "Direct absorption that is under 1 per μm, but can still matter in a thick piece, begins at the least direct gap of 3.62 eV.", "Some polarisation reaches 1 per μm at 4.08 eV, and at 4.17 eV all of them do, a spread of 0.09 eV. By axis, it is first reached at 4.17 eV across c and 4.08 eV along c.", "Up to 11 eV, the mean ε₂, smoothed by 0.1 eV, has peaks of 5.2 at 5.2 eV, 8.9 at 6.5 eV, 8.9 at 7.3 eV and 8.5 at 8.2 eV.", "Spin–orbit coupling, which is left out, narrows the least direct gap by 0.24 eV, and may move the onsets by as much. A solar cell's efficiency could be far from this one."]}, "run_times": {"this_property": ["HSE06 single point with band energies (6 atoms, 64 k-points, bands at 3 k-points): 29 s on 16 vCPUs (Intel Xeon).", "r²SCAN+rVV10 single point with independent-particle optics (6 atoms, 100 k-points, 86 bands, k·p interpolation between the k-points): 35 s on 4 vCPUs (Intel Xeon).", "r²SCAN+rVV10 single point with independent-particle optics (6 atoms, 100 k-points, 1 k-point for the optics, 16 empty bands): 14 s on 4 vCPUs (AMD EPYC).", "Together these used 11 vCPU-minutes."]}}